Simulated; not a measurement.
{"formula": "AcZnTaO5", "space_group": "C2/c", "property": "refractive index and optical absorption", "method": {"name": "r²SCAN by independent particles, moved to HSE06's gap, without excitons, local fields, phonons or spin–orbit coupling", "program": "dft", "known_error": "In our tests on 54 crystals with direct gaps over 1.2 eV, it missed the refractive index measured below the gap by 3% on average, while Abbe numbers were about a quarter too high, and absorption near the edge was often only half the measured."}, "notes": ["The onsets share the error of HSE06's gap. In our tests on 35 oxides of early transition metals to which it gave over 4 eV, HSE06's gap was always wider than the measured one, mostly an edge of absorption, by 1.0 eV on average.", "The remaining notes are on the crystal's structure and ground state.", "In a wide-gap oxide of Ti, V, Nb, Ta, Mo or W, the gap in r²SCAN is typically 0 to 15% below the measured edge of absorption, by our tests."], "caution": "Some of these results are doubtful; see the notes after them.", "structure": {"cell": {"a": 6.77, "b": 9.482, "c": 7.482, "beta": 110.89}, "sites": [["Zn", "4e", 0, 0.3154, 0.25], ["Ac", "4e", 0, 0.6653, 0.25], ["Ta", "4a", 0, 0, 0], ["O", "4e", 0, 0.9366, 0.25], ["O", "8f", 0.0977, 0.1954, 0.0891], ["O", "8f", 0.1977, 0.4468, 0.4272]], "relaxed_in": "r²SCAN", "starting_structure": "a calculated one from the Alexandria database"}, "values": {"refractive_index_at_long_wavelengths": 2.0, "electronic_permittivity": 4.01, "refractive_index_at_589_nm": 2.04, "refractive_index_at_589_nm_by_polarisation": {"at 16° from c": 2.0, "along b": 2.05, "at 37° from a": 2.07}, "birefringence_at_long_wavelengths": 0.062, "birefringence_at_589_nm": 0.065, "abbe_number": 36, "onset_of_direct_absorption_at_1_per_μm_eV": 5.46, "onset_above_band_gap_eV": 0.29, "onset_of_direct_absorption_at_10_per_μm_eV": 5.78, "direct_absorption_at_589_nm_per_μm": 0, "efficiency_of_an_ideal_solar_cell_0.5_μm_thick_by_direct_absorption_percent": 0.0}, "ground_state": {"method": "r²SCAN", "program": "dft", "energy_above_hull_meV_per_atom": 33, "magnetic_order": "none"}, "notes_on_the_results": {"notes": ["Every transition is moved up by 1.16 eV, which makes the least direct gap 5.17 eV, as in HSE06. That is also its band gap.", "The transition across r²SCAN's least direct gap, at Γ, is weak: its Kane energy 2|p|²/m is 0.12 eV, as a mean over polarisations. The first transition at that point whose mean Kane energy is 1 eV or more lies 0.48 eV higher.", "Some polarisation reaches 1 per μm at 5.33 eV, and at 5.53 eV all of them do, a spread of 0.20 eV. The first polarisation lies nearly perpendicular to the bc plane and the last at 7° from c, 88° apart.", "Up to 12 eV, the mean ε₂, smoothed by 0.1 eV, has peaks of 5.7 at 6.4 eV and 4.0 at 10.7 eV.", "Spin–orbit coupling, which is left out, narrows the least direct gap by 0.09 eV, and may move the onsets by as much."]}, "run_times": {"this_property": ["HSE06 single point with band energies (16 atoms, 24 k-points, bands at 4 k-points): 17 s on 16 vCPUs (AMD EPYC).", "r²SCAN single point with independent-particle optics, 2 runs (16 atoms, 84 k-points): 56 s (1 k-point for the optics, 63 empty bands) and 16 min (83 empty bands, k·p interpolation between the k-points) on 4 vCPUs (Intel Xeon).", "Together these used 74 vCPU-minutes."]}}